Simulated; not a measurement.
{"material": "amorphous B₅₈N₃₅C₇ at 3.240 g/cm³", "family": "covalent amorphous films", "design": {"base": "B", "second": "N", "second_percent": 35, "third": "C", "third_percent": 7, "fourth": null, "fourth_percent": 0, "packing": 98}, "nominal_atomic_percent": {"B": 58.0, "C": 7.0, "N": 35.0}, "method": "One cell of this glass, which learned potentials quenched from the melt and DFT then relaxed. One cell's values scatter about the glass's. Springs hindered gas molecules from forming while it was hot, and where there is Si they also hinder any O from bonding to C or H. The density is an input. So fast a quench leaves far more dangling bonds than a real film has, and the composition may really crystallise or unmix. VASP then calculated the cells in r²SCAN+rVV10 at one k-point, without spin. A cell counts as relaxed if no force is over 0.15 eV/Å. A learned potential proposes how the ions follow a strain or a field, and directions in which it slides are pinned. That can leave one cell's modulus a fifth too high. The moduli are Voigt's averages, an upper bound. Neighbours are counted within 0.4 Å of the sum of their covalent radii but not across four-membered rings, and their means are over the atoms other than hydrogen. The mean bond length averages each kind of bond's median, and leaves out bonds to hydrogen. The formation energy is from the elements' crystals and molecules, whose runs had their own cutoff and k-meshes, with no correction. The electrons' responses are plain r²SCAN's. The spectrum is of independent electrons on a finer mesh, with the empty bands raised by HSE06's shift. The index is at 633 nm, from ε∞ in a finite field, with that spectrum's dispersion. A defect's absorption can pull a cell's index below √ε∞.", "check_against_measurements": {"summary": "Against measurements on deposited films, at their measured densities, this method's mean error, and its root-mean-square error in a change, were: Young's modulus 15% high and 31% (9 cases, and 4 with no value); index 31% high and 76% (10 cases, and 7 with no value); dielectric constant κ 4% low and 23% (13 cases, and 1 with no value). Over amorphous materials of all sorts, they were 1% high and 2% for 50 bond lengths, and 1% high and 13% for 53 coordination numbers. The index did no better than predicting no change. No formation energy or thermal conductivity was compared.", "properties": {"Young's modulus": {"bar": "missed, with an error in a change of 31%, against a bar of 22% and 143% for predicting no change", "least_change_taken_as_resolved": "37%"}, "dielectric constant κ": {"bar": "missed, with an error in a change of 23%, against a bar of 15% and 40% for predicting no change", "least_change_taken_as_resolved": "27%"}, "mean bond length": {"bar": "missed, with an error in a change of 2.7% among films, against a bar of 2% and 22% for predicting no change", "least_change_taken_as_resolved": "4%"}, "mean coordination number": {"bar": "missed, with an error in a change of 13% (15% among films), against a bar of 10% and 69% for predicting no change", "least_change_taken_as_resolved": "17%"}}, "failed": {"refractive index": "an error in a change of 76%, against a bar of 3.5% and 18% for predicting no change"}}, "atoms_in_the_cell": {"B": 59, "C": 7, "N": 35}, "density_g_per_cm3": 3.24, "youngs_modulus_gpa": 599.148, "mean_coordination": 4.139, "mean_bond_length_angstrom": 1.577, "formation_energy_ev_per_atom": -0.411, "pressure_gpa": 32.326, "bulk_modulus_gpa": 362.65, "shear_modulus_gpa": 244.621, "hse06_gap_between_levels_at_gamma_ev": 1.58, "failures": ["It gave no response to a field. Its ε∞ was very uneven or far too large, as a level in the gap can make it, and is left out."], "structure_from_the_learned_potential": {"cubic_cell_side_angstrom": 8.533, "positions_angstrom": {"B": [[5.624, 4.352, 1.128], [0.152, 1.823, 3.664], [7.737, 7.454, 7.671], [6.32, 6.365, 5.466], [7.208, 1.582, 5.263], [7.034, 6.323, 1.177], [3.341, 3.075, 7.052], [1.791, 3.796, 8.155], [1.865, 5.103, 6.476], [1.334, 6.607, 2.137], [3.218, 0.579, 6.101], [3.044, 1.22, 2.391], [5.199, 7.572, 2.362], [6.393, 2.066, 0.475], [3.635, 6.483, 5.042], [1.509, 0.643, 5.739], [4.82, 4.303, 5.068], [0.628, 4.283, 3.069], [2.818, 4.264, 1.712], [6.599, 0.662, 2.706], [5.723, 8.231, 4.755], [4.414, 6.57, 0.942], [7.526, 7.372, 3.405], [2.468, 8.415, 1.685], [4.695, 0.281, 8.353], [7.342, 4.027, 4.901], [6.271, 5.339, 3.253], [0.159, 2.612, 1.192], [7.858, 0.01, 5.527], [7.681, 4.12, 8.202], [5.649, 6.184, 7.692], [2.17, 2.645, 2.604], [6.511, 2.915, 2.935], [5.841, 3.557, 7.256], [2.746, 7.095, 7.467], [0.708, 5.668, 4.941], [0.769, 7.147, 6.822], [4.623, 1.777, 5.161], [2.925, 7.076, 2.711], [1.224, 7.409, 8.349], [1.201, 7.138, 4.411], [0.812, 2.511, 6.224], [4.93, 7.553, 6.893], [4.6, 2.266, 2.265], [2.862, 4.642, 3.699], [7.858, 0.238, 1.202], [8.18, 1.336, 7.507], [8.314, 0.319, 2.8], [4.385, 2.884, 3.915], [8.426, 5.313, 0.732], [5.989, 0.488, 6.982], [7.85, 5.159, 6.989], [1.962, 1.261, 8.253], [4.228, 1.109, 3.574], [3.236, 2.65, 1.27], [4.06, 5.578, 7.25], [3.091, 0.185, 4.534], [2.292, 5.248, 0.391], [2.382, 2.692, 5.141]], "C": [[0.402, 3.777, 0.354], [7.236, 3.681, 6.482], [1.866, 5.151, 2.694], [6.065, 1.842, 1.946], [4.556, 4.131, 6.738], [4.246, 3.767, 1.625], [1.898, 3.637, 6.436]], "N": [[2.765, 2.467, 8.431], [7.451, 7.597, 0.555], [7.434, 0.155, 6.988], [6.86, 6.225, 6.898], [0.559, 5.728, 6.429], [5.801, 1.02, 5.563], [3.637, 8.303, 7.285], [7.066, 7.507, 4.785], [7.859, 2.407, 6.456], [5.375, 0.107, 3.397], [2.87, 3.199, 3.852], [2.724, 7.377, 4.154], [3.381, 6.114, 8.496], [6.398, 4.238, 2.437], [0.633, 2.806, 2.6], [1.133, 1.288, 7.1], [3.476, 2.006, 6.042], [5.492, 1.438, 8.01], [6.569, 6.633, 2.595], [7.964, 1.524, 0.456], [1.101, 6.205, 0.692], [7.242, 2.639, 4.185], [3.831, 5.191, 4.455], [1.161, 1.829, 4.867], [2.958, 6.097, 6.358], [0.032, 4.634, 4.294], [0.738, 7.983, 5.58], [0.43, 7.422, 3.112], [4.791, 8.02, 0.965], [5.702, 5.794, 0.568], [6.198, 5.051, 4.699], [1.747, 0.085, 0.505], [4.172, 6.52, 2.4], [6.366, 3.547, 0.101], [4.958, 7.144, 5.444]]}}, "structure_relaxed_by_dft": {"cubic_cell_side_angstrom": 8.533, "positions_angstrom": {"B": [[5.634, 4.334, 1.163], [0.123, 1.839, 3.661], [7.724, 7.482, 7.69], [6.33, 6.38, 5.462], [7.233, 1.595, 5.263], [7.044, 6.315, 1.195], [3.361, 3.073, 7.04], [1.777, 3.761, 8.074], [1.873, 5.086, 6.687], [1.334, 6.62, 2.101], [3.253, 0.615, 6.001], [3.0, 1.15, 2.462], [5.172, 7.483, 2.442], [6.422, 2.039, 0.494], [3.61, 6.469, 5.064], [1.5, 0.666, 5.677], [4.807, 4.325, 5.136], [0.646, 4.302, 3.07], [2.779, 4.25, 1.647], [6.61, 0.597, 2.711], [5.725, 8.247, 4.765], [4.374, 6.514, 0.983], [7.528, 7.401, 3.393], [2.853, 8.338, 1.54], [4.666, 0.235, 8.332], [7.341, 4.039, 4.902], [6.223, 5.348, 3.25], [0.168, 2.618, 1.188], [7.875, 0.017, 5.518], [7.685, 4.11, 8.248], [5.674, 6.215, 7.726], [2.115, 2.603, 2.592], [6.579, 2.918, 2.926], [5.887, 3.65, 7.261], [2.715, 7.123, 7.448], [0.667, 5.674, 4.969], [0.821, 7.167, 6.827], [4.707, 1.968, 5.131], [2.907, 6.831, 2.755], [1.178, 7.457, 8.371], [1.199, 7.123, 4.398], [0.814, 2.513, 6.212], [4.885, 7.522, 6.878], [4.591, 2.209, 2.181], [2.82, 4.64, 3.742], [7.917, 0.251, 1.192], [8.199, 1.337, 7.497], [8.315, 0.327, 2.79], [4.32, 2.899, 3.781], [8.396, 5.336, 0.682], [5.996, 0.532, 6.991], [7.863, 5.204, 7.081], [2.003, 1.234, 8.22], [4.263, 1.106, 3.6], [3.159, 2.596, 1.281], [4.055, 5.598, 7.261], [2.996, 0.225, 4.331], [2.244, 5.237, 0.276], [2.355, 2.73, 5.126]], "C": [[0.429, 3.769, 0.343], [7.236, 3.726, 6.468], [1.91, 5.171, 2.676], [6.098, 1.821, 1.983], [4.57, 4.155, 6.778], [4.244, 3.729, 1.711], [1.903, 3.629, 6.406]], "N": [[2.786, 2.454, 8.403], [7.408, 7.624, 0.569], [7.428, 0.157, 6.981], [6.854, 6.254, 6.909], [0.562, 5.742, 6.454], [5.797, 1.078, 5.57], [3.617, 8.32, 7.192], [7.072, 7.521, 4.786], [7.876, 2.43, 6.465], [5.357, 0.08, 3.401], [2.823, 3.189, 3.82], [2.708, 7.344, 4.147], [3.367, 6.122, 8.504], [6.439, 4.237, 2.444], [0.611, 2.821, 2.6], [1.164, 1.272, 7.069], [3.513, 2.035, 5.974], [5.493, 1.356, 8.08], [6.554, 6.648, 2.594], [7.98, 1.533, 0.44], [1.085, 6.215, 0.674], [7.249, 2.65, 4.189], [3.783, 5.147, 4.521], [1.143, 1.845, 4.843], [2.946, 6.106, 6.383], [0.037, 4.636, 4.298], [0.768, 7.983, 5.568], [0.434, 7.413, 3.084], [4.45, 8.031, 1.028], [5.679, 5.804, 0.575], [6.173, 5.061, 4.7], [1.817, 0.085, 0.497], [4.219, 6.374, 2.461], [6.364, 3.528, 0.108], [4.953, 7.149, 5.444]]}}, "run_times": ["melt and quenches on learned NEPs in LAMMPS, and an anneal on PET-MAD-S 1.6, 6 runs (99 to 101 atoms): 5,233 to 6,808 s each on 4 vCPUs (AMD EPYC).", "r²SCAN+rVV10 relaxation in VASP, 5 runs (99 to 101 atoms): 308 to 487 s each on 16 vCPUs (AMD EPYC, Intel Xeon).", "r²SCAN response to a field in VASP, 3 runs (99 to 101 atoms): 221 to 394 s each on 16 vCPUs (Intel Xeon).", "r²SCAN+rVV10 force constants in VASP, with no result: 203 s on 16 vCPUs (Intel Xeon).", "r²SCAN+rVV10 elastic constants in VASP, with no result: 371 s on 16 vCPUs (AMD EPYC).", "HSE06 levels in VASP, 4 runs (99 to 101 atoms): 41 to 62 s each on 16 vCPUs (AMD EPYC, Intel Xeon).", "r²SCAN optical spectrum in VASP, 4 runs (99 to 101 atoms): 124 to 249 s each on 16 vCPUs (AMD EPYC, Intel Xeon).", "r²SCAN+rVV10 force constants in VASP, 2 runs (99 to 101 atoms): 331 to 508 s each on 16 vCPUs (AMD EPYC).", "r²SCAN+rVV10 elastic constants in VASP, 4 runs (99 to 101 atoms): 571 to 2,529 s each on 16 vCPUs (AMD EPYC, Intel Xeon).", "r²SCAN response to a field in VASP, with no result: 2,083 s on 16 vCPUs (AMD EPYC)."]}